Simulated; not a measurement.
{"formula": "TmCuGe", "space_group": "P6_3/mmc", "property": "surface energy and work function", "of": {"face": "(0 0 0 1)", "termination": "half a plane of Tm, with CuGe at 1.83 Å beneath it as cut"}, "method": {"name": "r²SCAN on a slab", "program": "our DFT code", "known_error": "In our r²SCAN tests, work functions were 0.2 eV too low on average and up to 0.7 (37 faces of 16 crystals), and five elements' mean surface energies within 21% of measurement; compounds' are untested."}, "notes": ["The surface stress is rough: in our test on one face of a metal, it went from 0.8 to 1.9 N/m with the mesh and the thickness.", "The cut leaves half of one plane on each side, and a face that ends in a whole plane can have very different values.", "The cut breaks 20.1 Tm–Cu (3.02 Å), 20.1 Tm–Ge (3.02 Å) and 6.7 Tm–Tm (3.67 Å) bonds per nm², for the two new faces together.", "The slab is bare and stoichiometric. A learned potential (PET-OMat) chose its cut and starting positions, from which r²SCAN relaxed it, with its middle held. A reconstruction may have been missed, and no other thickness was tried.", "The remaining notes are on the crystal's structure and ground state.", "A real form can lie above another if it is made at high pressure or temperature. DFT can also misrank two forms, as r²SCAN puts rutile above anatase, and hcp Co above bcc.", "Tm is calculated as trivalent, with its 4f electrons held in the core, so their moment and levels are left out. Its PAW file is pslibrary's, regenerated with an added f projector that was set by agreement with VASP."], "caution": "The crystal's structure or ground state is in some doubt; see the notes after the results.", "structure": {"cell": {"a": 4.153, "c": 7.331}, "sites": [["Tm", "2a", 0, 0, 0], ["Cu", "2c", "1/3", "2/3", 0.25], ["Ge", "2d", "1/3", "2/3", 0.75]], "relaxed_in": "r²SCAN", "starting_structure": "a calculated one from the Materials Project", "slab": {"atoms": 24, "thickness_A": 14.7, "surface_cell": {"a": 4.15, "b": 7.19, "gamma": 90.0}}}, "values": {"surface_energy_J_per_m2": 1.64, "work_function_eV": 2.29, "tensile_surface_stress_averaged_over_directions_N_per_m": -0.1, "outer_atoms_move_out_from_slab_middle_A": {"Tm": -0.34}}, "ground_state": {"method": "r²SCAN", "program": "our DFT code", "energy_above_hull_meV_per_atom": 12, "magnetic_order_without_4f_moments": "none"}, "notes_on_the_results": {"notes": ["Another cut of this face gives 1.8 J/m², as the mean of its two sides.", "The remaining notes are on the crystal's structure and ground state.", "The crystal lies 12 meV per atom above another structure of this formula, one built by analogy with a form of ErCuGe, in space group P6_3mc."]}, "run_times": {"this_property": ["The learned potential PET-OMat, first guess at the structure, which DFT may not use (6 atoms): 9 s on 4 vCPUs (AMD EPYC).", "The learned potential PET-OMat, screening and relaxations of candidate slabs, 3 runs (at most 112 atoms): from 26 s (1 face) to 4.4 min (13 faces) on 16 vCPUs (AMD EPYC), summing to 6.8 min.", "Our DFT code, r²SCAN relaxation in a fixed cell, 5 runs (cell with vacuum): from 30 s (30 atoms, 36 k-points, 5 steps) to 73 s (24 atoms, 45 k-points, 6 steps) on 16 vCPUs, summing to 4.2 min.", "Our DFT code, r²SCAN single point, 5 runs: from 31 s (12 atoms, 1,008 k-points) to 96 s (24 atoms, 112 k-points, cell with vacuum) on 16 vCPUs (Intel Xeon), summing to 6.0 min.", "Our DFT code, r²SCAN single point, 4 runs: from 22 s (6 atoms, 1,764 k-points) to 2.8 min (6 atoms, 2,184 k-points) on 4 vCPUs (Intel Xeon), summing to 5.8 min.", "Together these used 4.9 vCPU-hours.", "These runs were for 5 cuts of its faces together."]}}